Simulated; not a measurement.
{"formula": "Y2Ni7", "space_group": "P6_3/mmc", "property": "orbital make-up of the electronic states", "method": {"name": "r²SCAN, with Löwdin's projections of the states", "program": "our DFT code", "known_error": "In our tests on 61 crystals, our DFT code and VASP agreed within 0.05 eV on a centre and 1 point on a share nine times in ten, but another choice of orbitals often changes a share by 10 to 60% of itself, and typically moves a centre by 0.1 eV, or by 0.3 for an early metal's d and 0.7 for a metal's p."}, "notes": ["Our DFT code projects the states on free atoms' orbitals, made orthogonal by Löwdin's method, and our own script averages over energy, so counts and shares are approximate.", "A shell's centre is the mean energy of the middle 80% of its filled states, over all its element's atoms, and its marks are the means around their 10% and 90% points. Its count includes its share of the bonds, so a formally empty shell has one too.", "Energies are from the Fermi level, and states are counted down to −12 eV, or −17 for Y 4d. A shell may have gaps between its marks, so its centre is a mean and needn't be a level. Weight in a distant band can pull a mark far out, and the centre too.", "Densities of states are of both spins, and are converged to about 5%, except beside narrow peaks and in dips. Those at the Fermi level are averaged over about 0.1 eV, so beside a steep edge they take in its tail.", "The rest of the states lies in shells that aren't named, such as most elements' outer s, or in no orbital, as between the atoms. Most metals' empty p shells aren't projected on, so their neighbours' counts and shares take in part of that weight.", "The d shell of Y is wide enough to take in part of the neighbours' states, so its weight in the filled states and at the Fermi level can be too high."], "caution": "The crystal's structure or ground state is in some doubt; see the notes after the results.", "values": {"filled_shells": {"Y 4d": {"electrons_per_atom": 2.3, "centre_eV": -2.7, "lower_mark_eV": -4.8, "upper_mark_eV": -0.8}, "Ni 3d": {"electrons_per_atom": 8.8, "centre_eV": -1.96, "lower_mark_eV": -3.5, "upper_mark_eV": -0.6}}, "states_at_the_fermi_level_per_eV_per_atom": 0.82, "mean_states_per_eV_per_atom_in_ranges_from_the_fermi_level": {"−1.5 to 0 eV": 1.89, "−0.3 to 0 eV": 0.83, "0 to 0.3 eV": 0.69, "0 to 1.5 eV": 0.61}, "shares_at_the_fermi_level_percent": {"Ni 3d": 75, "Y 4d": 10, "the rest": 14}, "states_at_the_fermi_level_per_eV_per_atom_of_its_element": {"Y 4d": 0.38, "Ni 3d": 0.79}}, "structure": {"cell": {"a": 4.897, "c": 23.954}, "sites": [["Y", "4f", "1/3", "2/3", 0.0296], ["Y", "4f", "1/3", "2/3", 0.1743], ["Ni", "2a", 0, 0, 0], ["Ni", "4e", 0, 0, 0.1678], ["Ni", "4f", "1/3", "2/3", 0.6676], ["Ni", "6h", 0.8333, 0.6666, 0.25], ["Ni", "12k", 0.1669, 0.3338, 0.5863]], "relaxed_in": "r²SCAN", "starting_structure": "a calculated one from the Materials Project"}, "ground_state": {"method": "r²SCAN", "program": "our DFT code", "energy_above_hull_meV_per_atom": 0, "magnetic_order": "ferromagnetic", "kind_of_order_is_decided_in_this_method": false}, "notes_on_the_results": {"notes": ["Within 1.5 eV of the Fermi level the density of states, per eV and atom and averaged over about 0.1 eV, is highest (2.91) at −1.00 eV. Within 1.5 eV of the Fermi level it is lowest (0.42) at +0.75 eV.", "The remaining notes are on the crystal's structure and ground state.", "The magnetic order is undecided, since the lowest states are too close to rank with confidence. DFT often gives a metal weak moments that the real one lacks, so this one's may not be real."]}, "run_times": {"this_property": ["Our DFT code, r²SCAN single point with density of states (36 atoms, 243 k-points, 768-point k-mesh for the density of states, spin-polarised): 6.0 min on 16 vCPUs (AMD EPYC)."]}}